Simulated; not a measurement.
{"material": "amorphous SiO₂/largely crystalline HfO₂ with an oxide layer of 50% Mg and 50% W, at 3.6×10¹⁴ cations/cm²", "family": "thinner and thicker dipole layers between amorphous silica and largely crystalline hafnia", "design": {"dopant": "Mg", "codopant": "W", "share": 50, "cations": 4}, "added_cations_1e14_per_cm2": {"Mg": 1.81, "W": 1.81}, "method": "Learned potentials made this structure. NEP89 quenched the two films, and PET-MAD relaxed them, and then, with every mass set to 25 u, melted the middle of the stack at 5000 K, held it at 3200 K for 4.5 ps, cooled it to 1400 K in 9 ps and then to 100 K, and relaxed it. r²SCAN at 500 eV (PAW, Γ point, dipole correction) then relaxed it for up to 12 steps, towards 0.12 eV/Å. Atoms tagged 0 stayed where the potentials put them, and those tagged 2 moved as one body. The undoped stacks' and crystalline oxides' values were calculated beforehand in the DFT code, with the same PAW files. A threshold shift is the vacuum step of a blank, which is the same stack with a layer of HfO₂, less this stack's. The blank's layer has as many cations as this one. What HSE06 adds to the blank is taken from a blank with eight. No cell was tested for whether bonds still join the silica to the hafnia.", "check_against_measurements": "At this dose the method failed its check. With La, Al and Y, mean shifts from the blank were 0.165 V off, where predicting no shift gives 0.166, though the three came out in the measured order. From the stack with no layer, which wasn't the check's zero, they were 0.05 V off. The measured values were interpolated or scaled from other doses, and the other elements and quantities are unchecked at this one. Measured with Mg alone, in other stacks: −0.2 V (Ritzenthaler et al., ICICDT 2015) and −0.5 V (Sato et al., VLSI Symposium 2008), both at unknown doses. No measured shift was compared for W.", "limits": "There is no silicon channel, gate metal or fixed charge, and the layer was put at the interface by hand. The potentials have no explicit long-range electrostatics. PET-MAD's energies favour large dipoles more than r²SCAN's do, so it probably exaggerates differences between layers. The slab's free faces can set its gap. The melt's height is fixed by an assumed volume for each oxide, which the added thickness mostly repeats.", "note": "This is one small glass. Its step scatters from glass to glass by 0.6 to 1.2 V, depending on the layer, so only the mean of many is a prediction. A state's shares are as the DFT code divides it among the atoms, and another division would give other shares.", "zero_of_the_shifts": "The blank only adds HfO₂ to HfO₂, which should shift nothing, yet its vacuum step lies 0.21 ± 0.05 V from that of the stack with no layer, for an unknown cause. So the zero of these shifts is unsure by about that much, and those from the blank were mostly more negative than the measured ones.", "threshold_shift_of_all_cells_V": {"mean": -0.209, "standard_error": 0.069, "cells": 128, "mean_from_the_stack_with_no_layer": 0.004}, "r2SCAN": {"vacuum_step_hafnia_less_silica_eV": -1.342, "slab_gap_eV": 3.366, "highest_filled_state_shares": {"Si": 0.0, "O": 0.95, "Hf": 0.05, "Mg": 0.0, "W": 0.0}, "lowest_empty_state_shares": {"Si": 0.01, "O": 0.41, "Hf": 0.05, "Mg": 0.0, "W": 0.52}, "threshold_shift_V": 0.161, "largest_force_left_eV_per_angstrom": 0.053, "dopants": {"Mg": {"effective_coordination_number": 4.67, "oxygen_bond_angstrom": 2.042, "share_of_its_oxygens_on_Si": 0.3, "share_of_its_oxygens_on_Hf": 0.4}, "W": {"effective_coordination_number": 4.19, "oxygen_bond_angstrom": 1.802, "share_of_its_oxygens_on_Si": 0.11, "share_of_its_oxygens_on_Hf": 0.56}}, "Si_O_Si_bridges": 45, "oxygens_on_one_Si": 7, "O_O_bonds": 0}, "structure_from_the_learned_potentials": {"cell_angstrom": [10.5, 10.5, 28.0], "elements": "Si Si O O O Si O Si Si O O Si O O Si O O O O O O Si O O Si Si Si Si O O O Si O O O O Si O Si O O O O O Si O O O Si O O Si O Si O O Si O O O Si O Si O O O O O Si O Si O O O O Hf O Hf O Hf O O Hf O Hf Hf O O Hf O O O Hf O Hf O Hf O O O Hf O Hf O Hf Hf O Hf O O O O O O O O O O O O Hf O O O O Hf Hf O O Hf O O O Hf Hf Hf O Hf O O Hf O O O Mg O W O O O O O O W Mg O", "tags": "011011000100011110110110101111011001110111111100100100111010000011000100212111112222122221121212211111221112212111212121221212121222212221112211111111111111", "positions_angstrom": [[5.265, 9.789, 6.223], [7.669, 5.692, 9.32], [2.268, 3.779, 14.258], [4.364, 3.748, 6.628], [8.62, 4.89, 10.361], [1.134, 4.145, 13.038], [2.082, 4.79, 7.279], [4.171, 7.804, 8.237], [0.012, 1.104, 6.95], [4.509, 10.16, 11.556], [4.382, 6.175, 7.956], [0.307, 8.926, 5.959], [2.952, 1.602, 7.433], [0.589, 8.349, 12.622], [1.023, 6.85, 12.071], [6.796, 0.522, 16.549], [7.896, 3.586, 13.026], [5.263, 8.869, 7.601], [9.086, 1.196, 13.488], [0.773, 5.824, 13.343], [6.665, 4.502, 8.749], [5.119, 8.788, 10.977], [1.804, 2.927, 9.179], [0.81, 10.486, 6.062], [1.698, 9.389, 13.368], [8.231, 9.89, 6.196], [3.695, 7.305, 12.998], [7.863, 8.224, 10.832], [2.473, 4.448, 11.971], [2.058, 0.042, 12.314], [0.596, 0.721, 8.448], [6.496, 3.012, 12.51], [10.346, 3.595, 14.047], [3.448, 6.298, 5.587], [4.139, 8.991, 5.297], [9.126, 8.354, 9.798], [3.233, 0.579, 11.361], [6.528, 2.794, 10.909], [2.056, 1.378, 8.766], [5.045, 7.755, 12.246], [0.341, 6.266, 10.743], [8.386, 8.579, 12.31], [7.097, 6.811, 10.378], [5.05, 3.82, 12.823], [10.219, 4.766, 10.39], [3.568, 2.093, 11.693], [1.498, 8.148, 5.168], [10.365, 4.466, 8.755], [8.957, 2.747, 13.993], [6.758, 9.815, 5.537], [2.825, 8.132, 7.378], [5.778, 3.478, 9.629], [8.307, 6.558, 8.048], [2.994, 7.885, 5.77], [4.208, 8.134, 9.802], [2.78, 0.447, 9.828], [3.813, 3.684, 11.664], [8.932, 0.849, 6.587], [2.6, 7.098, 11.825], [9.318, 9.075, 5.269], [3.603, 5.219, 6.848], [0.397, 2.699, 6.84], [4.455, 2.186, 7.235], [5.073, 0.924, 6.398], [4.474, 4.207, 10.283], [0.198, 3.809, 11.603], [5.297, 2.321, 8.634], [10.45, 8.149, 7.377], [1.056, 3.74, 7.948], [6.604, 9.22, 10.547], [9.045, 8.014, 8.206], [8.076, 9.159, 7.628], [1.999, 5.686, 22.773], [6.007, 7.704, 15.004], [8.995, 5.686, 22.769], [9.351, 9.743, 13.674], [7.394, 5.154, 17.168], [3.89, 6.121, 18.595], [3.798, 6.154, 14.068], [7.017, 0.67, 18.644], [8.988, 2.877, 22.829], [1.994, 0.436, 22.779], [0.246, 1.728, 22.407], [0.25, 0.474, 20.823], [8.804, 3.478, 17.327], [9.001, 9.565, 21.309], [9.0, 0.437, 22.78], [0.245, 3.2, 21.02], [3.747, 6.976, 22.405], [9.026, 4.68, 19.192], [5.592, 6.972, 18.913], [5.496, 8.126, 22.832], [7.472, 6.31, 18.8], [5.492, 0.435, 22.765], [1.946, 8.391, 17.431], [7.254, 0.469, 20.823], [1.998, 4.313, 21.302], [9.329, 7.252, 18.806], [2.095, 4.442, 19.177], [7.592, 2.457, 18.487], [3.657, 3.196, 18.511], [5.56, 9.77, 19.206], [8.992, 4.311, 21.303], [7.233, 5.722, 20.823], [0.296, 5.774, 18.634], [3.802, 0.098, 18.663], [0.438, 9.869, 17.237], [5.49, 4.316, 21.305], [1.999, 2.878, 22.83], [7.467, 7.613, 17.127], [1.997, 8.128, 22.831], [3.551, 7.249, 16.881], [2.025, 9.614, 19.202], [0.343, 7.364, 16.616], [7.251, 8.446, 21.02], [4.998, 1.679, 18.368], [5.492, 5.684, 22.784], [8.829, 10.088, 18.785], [3.735, 0.467, 20.818], [10.37, 4.809, 16.939], [5.497, 9.557, 21.302], [5.489, 2.876, 22.83], [1.969, 6.995, 18.874], [3.748, 8.442, 21.012], [5.992, 5.026, 15.076], [3.742, 1.726, 22.399], [3.993, 4.416, 15.003], [3.744, 3.19, 21.004], [5.1, 4.399, 19.201], [7.246, 6.975, 22.407], [0.25, 8.446, 21.01], [0.251, 5.723, 20.818], [7.239, 3.196, 21.01], [0.482, 0.72, 18.683], [0.25, 6.98, 22.401], [1.998, 9.564, 21.304], [3.751, 5.719, 20.821], [9.264, 8.677, 17.195], [3.396, 9.785, 16.917], [10.213, 2.186, 17.797], [7.242, 1.73, 22.401], [9.002, 8.126, 22.832], [0.721, 9.967, 14.459], [2.335, 1.622, 18.609], [4.388, 8.591, 15.656], [8.27, 2.768, 15.474], [5.891, 1.172, 15.128], [8.57, 6.308, 14.763], [6.358, 1.611, 13.383], [4.881, 10.339, 14.741], [4.786, 2.475, 15.555], [3.015, 8.563, 13.906], [8.681, 9.259, 15.379], [7.034, 6.396, 15.623], [10.429, 5.771, 15.245], [3.66, 4.534, 16.993]]}, "structure_after_r2SCAN": {"cell_angstrom": [10.5, 10.5, 28.0], "elements": "Si Si O O O Si O Si Si O O Si O O Si O O O O O O Si O O Si Si Si Si O O O Si O O O O Si O Si O O O O O Si O O O Si O O Si O Si O O Si O O O Si O Si O O O O O Si O Si O O O O Hf O Hf O Hf O O Hf O Hf Hf O O Hf O O O Hf O Hf O Hf O O O Hf O Hf O Hf Hf O Hf O O O O O O O O O O O O Hf O O O O Hf Hf O O Hf O O O Hf Hf Hf O Hf O O Hf O O O Mg O W O O O O O O W Mg O", "tags": "011011000100011110110110101111011001110111111100100100111010000011000100212111112222122221121212211111221112212111212121221212121222212221112211111111111111", "positions_angstrom": [[5.265, 9.789, 6.223], [7.66, 5.694, 9.312], [2.132, 3.607, 14.149], [4.364, 3.748, 6.628], [8.586, 4.865, 10.35], [1.04, 4.12, 12.987], [2.082, 4.79, 7.279], [4.171, 7.804, 8.237], [0.012, 1.104, 6.95], [4.467, 10.133, 11.571], [4.382, 6.175, 7.956], [0.307, 8.926, 5.959], [2.952, 1.602, 7.433], [0.56, 8.325, 12.527], [1.005, 6.822, 12.014], [6.632, 0.46, 16.506], [7.782, 3.581, 12.99], [5.263, 8.869, 7.601], [9.098, 1.239, 13.455], [0.722, 5.806, 13.288], [6.665, 4.502, 8.749], [5.096, 8.773, 10.982], [1.805, 2.925, 9.177], [0.81, 10.486, 6.062], [1.642, 9.328, 13.326], [8.231, 9.89, 6.196], [3.655, 7.24, 12.943], [7.841, 8.233, 10.812], [2.394, 4.436, 11.908], [2.014, 0.026, 12.325], [0.596, 0.721, 8.448], [6.404, 2.964, 12.476], [10.173, 3.712, 14.046], [3.448, 6.298, 5.587], [4.139, 8.991, 5.297], [9.114, 8.363, 9.793], [3.186, 0.542, 11.351], [6.486, 2.769, 10.88], [2.056, 1.378, 8.766], [5.016, 7.704, 12.218], [0.302, 6.224, 10.708], [8.355, 8.595, 12.287], [7.093, 6.812, 10.367], [4.954, 3.754, 12.774], [10.179, 4.733, 10.378], [3.488, 2.071, 11.634], [1.498, 8.148, 5.168], [10.365, 4.466, 8.755], [8.842, 2.769, 13.969], [6.758, 9.815, 5.537], [2.825, 8.132, 7.378], [5.756, 3.489, 9.618], [8.307, 6.558, 8.048], [2.994, 7.885, 5.77], [4.186, 8.144, 9.794], [2.751, 0.409, 9.813], [3.729, 3.66, 11.606], [8.932, 0.849, 6.587], [2.576, 7.068, 11.747], [9.318, 9.075, 5.269], [3.603, 5.219, 6.848], [0.397, 2.699, 6.84], [4.455, 2.186, 7.235], [5.073, 0.924, 6.398], [4.433, 4.201, 10.249], [0.123, 3.743, 11.582], [5.297, 2.321, 8.634], [10.45, 8.149, 7.377], [1.056, 3.74, 7.948], [6.573, 9.217, 10.533], [9.045, 8.014, 8.206], [8.076, 9.159, 7.628], [1.638, 5.675, 22.672], [5.704, 7.615, 14.901], [8.634, 5.675, 22.668], [9.301, 9.774, 13.634], [7.084, 5.154, 17.074], [3.537, 6.101, 18.479], [3.642, 6.038, 13.964], [6.678, 0.669, 18.586], [8.627, 2.866, 22.728], [1.633, 0.425, 22.678], [-0.115, 1.717, 22.306], [-0.111, 0.463, 20.722], [8.475, 3.46, 17.279], [8.641, 9.554, 21.208], [8.639, 0.426, 22.679], [-0.116, 3.19, 20.919], [3.386, 6.965, 22.304], [8.673, 4.679, 19.098], [5.238, 6.96, 18.785], [5.136, 8.115, 22.731], [7.124, 6.311, 18.704], [5.132, 0.425, 22.664], [1.607, 8.381, 17.3], [6.894, 0.458, 20.722], [1.637, 4.303, 21.2], [8.976, 7.254, 18.727], [1.756, 4.445, 19.065], [7.216, 2.465, 18.401], [3.321, 3.177, 18.413], [5.206, 9.767, 19.109], [8.631, 4.3, 21.202], [6.872, 5.711, 20.722], [-0.047, 5.786, 18.536], [3.455, 0.088, 18.554], [0.099, 9.86, 17.151], [5.129, 4.305, 21.204], [1.638, 2.867, 22.728], [7.157, 7.6, 16.999], [1.636, 8.117, 22.73], [3.21, 7.216, 16.764], [1.689, 9.592, 19.093], [-0.009, 7.342, 16.54], [6.89, 8.436, 20.919], [4.659, 1.662, 18.244], [5.131, 5.673, 22.682], [8.493, 10.068, 18.722], [3.374, 0.456, 20.716], [10.037, 4.793, 16.862], [5.137, 9.546, 21.201], [5.129, 2.865, 22.728], [1.628, 6.998, 18.757], [3.387, 8.432, 20.911], [5.81, 4.936, 14.959], [3.381, 1.716, 22.298], [3.827, 4.315, 14.911], [3.383, 3.179, 20.903], [4.754, 4.383, 19.109], [6.885, 6.964, 22.306], [-0.111, 8.436, 20.909], [-0.11, 5.712, 20.717], [6.879, 3.185, 20.909], [0.147, 0.696, 18.6], [-0.111, 6.969, 22.3], [1.638, 9.553, 21.202], [3.39, 5.708, 20.72], [8.928, 8.678, 17.109], [3.086, 9.767, 16.807], [9.868, 2.174, 17.756], [6.882, 1.719, 22.3], [8.641, 8.115, 22.731], [0.665, 9.838, 14.461], [1.992, 1.609, 18.519], [4.149, 8.569, 15.625], [8.057, 2.713, 15.404], [5.788, 1.106, 15.047], [8.325, 6.292, 14.641], [6.297, 1.537, 13.305], [4.766, 10.277, 14.679], [4.668, 2.402, 15.452], [2.955, 8.491, 13.847], [8.469, 9.3, 15.254], [6.788, 6.347, 15.505], [10.162, 5.68, 15.122], [3.383, 4.485, 16.869]]}, "run_times": ["melt and quench of 2 cells with the learned potential PET-MAD, 64 runs (156 atoms): 2,168 to 6,032 s each on 4 vCPUs (AMD EPYC, Intel Xeon).", "r²SCAN relaxation, 128 runs (156 atoms): 76 to 901 s each on 16 vCPUs (AMD EPYC, Intel Xeon).", "HSE06 single point, 4 runs (156 atoms): 387 to 695 s each on 16 vCPUs (AMD EPYC)."]}